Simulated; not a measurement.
{"material": "amorphous SiO₂/largely crystalline HfO₂ with an oxide layer of 75% Ta and 25% Sr", "family": "dipole layers between amorphous silica and largely crystalline hafnia", "design": {"dopant": "Ta", "codopant": "Sr", "share": 25}, "added_cations_1e14_per_cm2": {"Sr": 1.81, "Ta": 5.44}, "method": "Learned potentials made this structure. NEP89 quenched the two films, and PET-MAD relaxed them, and then, with every mass set to 25 u, melted the middle of the stack at 5000 K, held it at 3200 K for 4.5 ps, cooled it to 1400 K in 9 ps and then to 100 K, and relaxed it. r²SCAN at 500 eV (PAW, Γ point, dipole correction) then relaxed it for up to 12 steps, towards 0.12 eV/Å. Atoms tagged 0 stayed where the potentials put them, and those tagged 2 moved as one body. The undoped stacks' and crystalline oxides' values were calculated beforehand in the DFT code, with the same PAW files. A threshold shift is the vacuum step of a blank, which is the same stack with a layer of HfO₂, less this stack's.", "check_against_measurements": "This method missed its check: for six elements, differences between mean shifts were 0.32 V off, where 0.25 was allowed and predicting no change gives 0.44. That supports a large change's direction, and not its size. The other quantities are unchecked. Measured with Sr alone, in other stacks: the most negative of five caps of unknown dose (Kirsch et al., Applied Physics Letters, 2008), whose shifts were 0.25 to 0.6 V in size (Sivasubramani et al., VLSI Symposium 2007).", "limits": "There is no silicon channel, gate metal or fixed charge, and the layer was put at the interface by hand. The potentials have no explicit long-range electrostatics. PET-MAD's energies favour large dipoles more than r²SCAN's do, so it probably exaggerates differences between layers. The slab's free faces can set its gap. The melt's height is fixed by an assumed volume for each oxide, which the added thickness mostly repeats.", "note": "This is one small glass. Its step scatters from glass to glass by 0.6 to 1.2 V, depending on the layer, so only the mean of many is a prediction. A state's shares are as the DFT code divides it among the atoms, and another division would give other shares.", "zero_of_the_shifts": "The blank only adds HfO₂ to HfO₂, which should shift nothing, yet its vacuum step lies 0.26 ± 0.05 V from that of the stack with no layer, for an unknown cause. So the zero of these shifts is unsure by about that much, and those from the blank were mostly more negative than the measured ones.", "threshold_shift_of_all_cells_V": {"mean": -0.465, "standard_error": 0.065, "cells": 127, "mean_from_the_stack_with_no_layer": -0.205}, "r2SCAN": {"vacuum_step_hafnia_less_silica_eV": 0.098, "slab_gap_eV": 3.734, "highest_filled_state_shares": {"Si": 0.0, "O": 0.95, "Hf": 0.05, "Ta": 0.0, "Sr": 0.0}, "lowest_empty_state_shares": {"Si": 0.03, "O": 0.39, "Hf": 0.08, "Ta": 0.5, "Sr": 0.01}, "threshold_shift_V": -2.03, "largest_force_left_eV_per_angstrom": 0.102, "dopants": {"Sr": {"effective_coordination_number": 4.31, "oxygen_bond_angstrom": 2.46, "share_of_its_oxygens_on_Si": 0.56, "share_of_its_oxygens_on_Hf": 0.44}, "Ta": {"effective_coordination_number": 5.47, "oxygen_bond_angstrom": 1.97, "share_of_its_oxygens_on_Si": 0.17, "share_of_its_oxygens_on_Hf": 0.76}}, "Si_O_Si_bridges": 44, "oxygens_on_one_Si": 8, "O_O_bonds": 0}, "structure_from_the_learned_potentials": {"cell_angstrom": [10.5, 10.5, 30.0], "elements": "Si O O O O Si Si O O O Si O Si O O Si Si O Si Si O O O O O O O Si O O Si O O O O O O O Si O Si Si O O Si O Si O O O O Si O O O O Si O O O Si O O Si O O Si O O Si Si Si O Hf Hf O O O O O O O O Hf O Hf O O O O O Hf O Hf O Hf O O O O O Hf Hf O O Hf Hf O O O O O Hf Hf O O O O Hf Hf O O O O Hf Hf O O O O Hf Hf O O Hf Hf O Hf Hf O O O Hf O O Ta O Ta O Sr O Ta O O O O Ta O O Ta O O Ta O O Sr O O O", "tags": "0000010110110111001010101011001011000011011001010110110111100001101001002212221211111122212121211221211122121112221111221221121112222221122122111111111111111111111111111", "positions_angstrom": [[2.89, 8.423, 6.002], [7.888, 6.806, 6.351], [8.286, 2.009, 7.329], [9.665, 8.575, 5.854], [4.387, 8.602, 5.427], [8.777, 0.526, 12.722], [6.776, 9.222, 8.884], [3.915, 3.07, 10.216], [2.439, 3.291, 13.541], [8.072, 8.752, 8.02], [1.519, 8.875, 11.361], [1.025, 5.608, 13.169], [1.938, 3.24, 7.07], [6.851, 0.011, 9.897], [5.41, 2.828, 14.011], [8.813, 5.228, 10.112], [1.843, 8.073, 8.544], [3.144, 2.26, 6.59], [10.332, 6.549, 12.618], [1.388, 6.0, 6.544], [4.236, 0.573, 10.727], [4.971, 0.527, 5.837], [2.845, 9.27, 12.204], [1.742, 9.541, 5.645], [6.237, 2.4, 10.76], [8.966, 5.626, 8.539], [9.729, 6.0, 11.156], [7.042, 2.666, 14.019], [0.643, 9.047, 8.002], [0.4, 2.81, 6.765], [0.234, 1.122, 10.405], [2.182, 4.626, 6.307], [7.172, 5.161, 10.63], [7.504, 1.547, 12.956], [7.006, 9.18, 5.592], [5.868, 2.868, 6.282], [1.496, 6.551, 8.076], [10.315, 5.756, 6.247], [4.053, 10.346, 12.178], [8.813, 3.561, 10.138], [8.16, 8.385, 6.426], [6.75, 9.545, 11.249], [3.038, 1.243, 16.052], [10.125, 0.452, 6.375], [8.85, 5.644, 6.915], [1.388, 2.201, 10.786], [0.329, 9.528, 6.465], [2.112, 8.007, 10.111], [4.987, 1.571, 8.341], [9.522, 1.221, 11.442], [0.491, 7.999, 12.234], [9.874, 1.693, 7.346], [0.867, 10.154, 10.659], [6.575, 8.209, 10.216], [2.157, 7.042, 5.567], [9.173, 6.59, 13.732], [7.164, 3.542, 10.135], [2.291, 4.648, 11.222], [6.209, 4.626, 16.153], [5.635, 9.435, 7.757], [4.702, 1.822, 6.748], [6.578, 3.609, 8.643], [3.113, 8.473, 7.62], [2.389, 4.802, 12.871], [9.557, 0.166, 14.017], [1.97, 3.516, 8.654], [2.34, 3.373, 10.218], [10.328, 1.296, 8.831], [8.047, 4.34, 6.451], [4.897, 1.836, 9.947], [7.188, 3.207, 7.173], [5.518, 9.542, 6.144], [3.499, 2.199, 22.745], [10.498, 0.729, 24.138], [2.356, 4.822, 17.221], [6.994, 2.199, 22.75], [5.243, 4.686, 24.515], [5.249, 7.127, 24.566], [5.324, 8.849, 21.004], [5.25, 9.936, 24.511], [5.515, 2.069, 17.434], [6.201, 6.454, 14.281], [8.632, 0.681, 20.794], [3.756, 9.999, 20.408], [0.302, 1.222, 16.51], [0.255, 5.107, 20.294], [10.495, 4.727, 22.558], [10.493, 7.45, 22.753], [0.004, 9.978, 22.554], [0.367, 1.028, 19.35], [1.751, 9.933, 24.509], [5.27, 7.142, 18.679], [3.496, 4.727, 22.56], [3.452, 4.983, 20.464], [10.496, 2.201, 22.752], [7.164, 4.978, 20.375], [1.81, 9.141, 20.696], [3.497, 7.448, 22.755], [8.744, 4.686, 24.514], [8.636, 8.599, 20.976], [7.001, 7.446, 22.747], [9.176, 2.16, 19.599], [7.958, 5.748, 15.098], [1.886, 6.392, 20.717], [1.751, 1.875, 24.562], [3.499, 0.729, 24.136], [1.927, 7.658, 19.023], [8.742, 7.131, 24.573], [7.074, 6.102, 18.64], [5.276, 6.943, 16.708], [6.859, 3.386, 19.057], [3.503, 9.973, 22.555], [6.997, 5.98, 24.142], [8.745, 3.316, 23.04], [3.779, 3.831, 18.746], [8.906, 6.079, 20.162], [3.408, 6.205, 18.63], [8.721, 3.589, 20.969], [6.996, 0.731, 24.141], [8.746, 8.566, 23.038], [3.815, 3.93, 15.81], [1.744, 4.683, 24.514], [8.75, 9.939, 24.506], [5.053, 3.399, 20.9], [10.343, 3.2, 16.893], [1.746, 8.564, 23.038], [10.102, 3.787, 18.846], [10.423, 7.95, 19.235], [8.804, 9.646, 18.684], [5.244, 1.879, 24.568], [5.246, 3.318, 23.04], [5.25, 8.564, 23.039], [1.74, 7.125, 24.568], [6.997, 9.976, 22.557], [10.492, 5.979, 24.143], [7.105, 9.856, 20.416], [1.759, 3.774, 20.877], [1.747, 3.317, 23.038], [3.494, 5.978, 24.145], [1.711, 2.906, 17.762], [8.744, 1.879, 24.567], [6.998, 4.724, 22.559], [10.266, 9.772, 20.26], [5.306, 5.967, 20.448], [1.65, 9.58, 17.892], [8.525, 7.574, 18.65], [3.312, 1.118, 19.131], [3.667, 2.353, 14.644], [5.452, 9.443, 12.226], [8.879, 10.295, 16.229], [0.875, 4.47, 15.909], [4.668, 5.748, 15.371], [7.371, 2.015, 15.491], [8.074, 9.629, 12.102], [3.764, 5.558, 13.352], [8.545, 1.965, 17.705], [7.075, 3.166, 17.042], [6.745, 8.547, 18.849], [8.616, 7.297, 16.821], [4.896, 2.373, 19.219], [8.63, 4.332, 16.486], [5.58, 0.753, 20.133], [1.826, 0.921, 17.602], [3.852, 0.828, 13.406], [7.741, 4.116, 13.862], [5.546, 6.516, 12.009], [3.819, 8.649, 18.976], [1.002, 5.821, 18.413], [2.975, 6.296, 15.917]]}, "structure_after_r2SCAN": {"cell_angstrom": [10.5, 10.5, 30.0], "elements": "Si O O O O Si Si O O O Si O Si O O Si Si O Si Si O O O O O O O Si O O Si O O O O O O O Si O Si Si O O Si O Si O O O O Si O O O O Si O O O Si O O Si O O Si O O Si Si Si O Hf Hf O O O O O O O O Hf O Hf O O O O O Hf O Hf O Hf O O O O O Hf Hf O O Hf Hf O O O O O Hf Hf O O O O Hf Hf O O O O Hf Hf O O O O Hf Hf O O Hf Hf O Hf Hf O O O Hf O O Ta O Ta O Sr O Ta O O O O Ta O O Ta O O Ta O O Sr O O O", "tags": "0000010110110111001010101011001011000011011001010110110111100001101001002212221211111122212121211221211122121112221111221221121112222221122122111111111111111111111111111", "positions_angstrom": [[2.89, 8.423, 6.002], [7.888, 6.806, 6.351], [8.286, 2.009, 7.329], [9.665, 8.575, 5.854], [4.387, 8.602, 5.427], [8.769, 0.609, 12.661], [6.776, 9.222, 8.884], [3.901, 3.091, 10.236], [2.397, 3.378, 13.403], [8.072, 8.752, 8.02], [1.543, 8.922, 11.348], [0.96, 5.673, 13.083], [1.938, 3.24, 7.07], [6.872, 0.022, 9.873], [5.398, 2.967, 13.834], [8.796, 5.24, 10.108], [1.843, 8.073, 8.544], [3.144, 2.26, 6.59], [10.293, 6.642, 12.555], [1.388, 6.0, 6.544], [4.198, 0.568, 10.661], [4.971, 0.527, 5.837], [2.868, 9.289, 12.193], [1.742, 9.541, 5.645], [6.219, 2.402, 10.74], [8.966, 5.626, 8.539], [9.703, 6.07, 11.1], [7.03, 2.818, 13.873], [0.643, 9.047, 8.002], [0.4, 2.81, 6.765], [0.249, 1.151, 10.392], [2.182, 4.626, 6.307], [7.155, 5.166, 10.591], [7.512, 1.648, 12.862], [7.006, 9.18, 5.592], [5.868, 2.868, 6.282], [1.496, 6.551, 8.076], [10.315, 5.756, 6.247], [4.047, 10.397, 12.148], [8.812, 3.575, 10.139], [8.16, 8.385, 6.426], [6.757, 9.583, 11.246], [3.011, 1.41, 15.912], [10.125, 0.452, 6.375], [8.85, 5.644, 6.915], [1.364, 2.254, 10.792], [0.329, 9.528, 6.465], [2.129, 8.03, 10.104], [4.987, 1.571, 8.341], [9.481, 1.237, 11.34], [0.469, 8.078, 12.178], [9.874, 1.693, 7.346], [0.929, 10.209, 10.632], [6.571, 8.227, 10.216], [2.157, 7.042, 5.567], [9.117, 6.746, 13.627], [7.166, 3.537, 10.134], [2.248, 4.739, 11.122], [6.171, 4.815, 15.96], [5.635, 9.435, 7.757], [4.702, 1.822, 6.748], [6.578, 3.609, 8.643], [3.113, 8.473, 7.62], [2.328, 4.895, 12.774], [9.622, 0.295, 13.912], [1.97, 3.516, 8.654], [2.325, 3.407, 10.217], [10.328, 1.296, 8.831], [8.047, 4.34, 6.451], [4.872, 1.851, 9.941], [7.188, 3.207, 7.173], [5.518, 9.542, 6.144], [3.459, 2.46, 22.513], [10.458, 0.99, 23.906], [2.304, 5.047, 17.019], [6.954, 2.459, 22.517], [5.204, 4.947, 24.282], [5.21, 7.388, 24.333], [5.288, 9.09, 20.765], [5.21, 10.196, 24.279], [5.443, 2.302, 17.209], [6.132, 6.608, 14.043], [8.601, 0.914, 20.552], [3.718, 10.224, 20.181], [0.254, 1.427, 16.288], [0.207, 5.349, 20.072], [10.456, 4.988, 22.326], [10.453, 7.711, 22.52], [-0.036, 10.239, 22.321], [0.342, 1.256, 19.126], [1.711, 10.194, 24.277], [5.22, 7.372, 18.467], [3.456, 4.988, 22.327], [3.4, 5.23, 20.245], [10.457, 2.462, 22.519], [7.107, 5.211, 20.162], [1.771, 9.377, 20.473], [3.457, 7.709, 22.523], [8.705, 4.947, 24.281], [8.59, 8.838, 20.743], [6.961, 7.707, 22.514], [9.162, 2.411, 19.408], [7.88, 5.931, 14.967], [1.84, 6.633, 20.495], [1.711, 2.135, 24.329], [3.46, 0.989, 23.904], [1.882, 7.888, 18.799], [8.703, 7.392, 24.34], [7.02, 6.308, 18.424], [5.285, 7.154, 16.486], [6.808, 3.596, 18.858], [3.463, 10.234, 22.322], [6.957, 6.241, 23.91], [8.705, 3.577, 22.808], [3.702, 4.054, 18.531], [8.849, 6.322, 19.942], [3.372, 6.434, 18.405], [8.693, 3.856, 20.739], [6.956, 0.992, 23.908], [8.706, 8.827, 22.805], [3.776, 4.112, 15.623], [1.704, 4.944, 24.281], [8.711, 10.2, 24.273], [5.014, 3.639, 20.665], [10.309, 3.407, 16.662], [1.706, 8.825, 22.805], [10.061, 4.028, 18.604], [10.376, 8.171, 19.022], [8.759, 9.86, 18.474], [5.205, 2.14, 24.336], [5.206, 3.579, 22.808], [5.21, 8.825, 22.806], [1.701, 7.386, 24.335], [6.957, 10.237, 22.324], [10.452, 6.24, 23.911], [7.064, 10.098, 20.189], [1.709, 4.018, 20.637], [1.708, 3.577, 22.806], [3.454, 6.239, 23.913], [1.654, 3.119, 17.531], [8.705, 2.14, 24.335], [6.958, 4.985, 22.326], [10.229, 9.995, 20.037], [5.256, 6.208, 20.225], [1.577, 9.782, 17.685], [8.471, 7.782, 18.451], [3.25, 1.348, 18.925], [3.661, 2.502, 14.524], [5.453, 9.52, 12.201], [8.821, 10.478, 16.086], [0.821, 4.714, 15.712], [4.645, 5.935, 15.191], [7.355, 2.182, 15.344], [8.068, 9.681, 12.108], [3.693, 5.676, 13.199], [8.513, 2.165, 17.533], [7.045, 3.352, 16.882], [6.709, 8.762, 18.632], [8.551, 7.493, 16.612], [4.823, 2.598, 19.0], [8.575, 4.525, 16.296], [5.53, 0.979, 19.886], [1.741, 1.125, 17.426], [3.848, 0.934, 13.318], [7.714, 4.266, 13.683], [5.444, 6.519, 11.81], [3.777, 8.881, 18.743], [0.964, 6.054, 18.198], [2.955, 6.497, 15.711]]}, "run_times": ["melt and quench of 2 cells with the learned potential PET-MAD, 64 runs (169 atoms): 2,132 to 3,980 s each on 4 vCPUs (AMD EPYC, Intel Xeon).", "r²SCAN relaxation, 128 runs (169 atoms): 130 to 752 s each on 16 vCPUs (AMD EPYC, Intel Xeon).", "HSE06 single point, 4 runs (169 atoms): 419 to 652 s each on 16 vCPUs (AMD EPYC)."]}